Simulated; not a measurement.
{"formula": "K2Ag2TiTe4", "space_group": "C222", "property": "electric field gradients and quadrupole couplings", "method": {"name": "r²SCAN+rVV10", "program": "dft", "known_error": "In our tests on 74 crystals, 83 quadrupole couplings of various elements lay typically 10% from the measured ones, and within 25% four times in five, though small ones can be far off."}, "notes": ["The gradients are for atoms at rest. Vzz is the tensor's principal value of largest size. A coupling is the size of eQVzz/h, for the isotope's tabulated quadrupole moment Q (Stone, IAEA, INDC(NDS)-0833, 2021). A site's number counts its element's sites in the structure's order.", "Spin–orbit coupling is left out, which can move the gradients at and beside Te. In our tests it moved some heavy elements' by next to nothing, and Bi's in Bi₂Se₃ by over half.", "The remaining notes are on the crystal's structure and ground state.", "r²SCAN+rVV10 puts Cu's and Ag's filled d levels too high, so such a compound's gap is typically 0.6 to 1.1 eV too narrow, and can close."], "caution": "Some of these results are doubtful; see the notes after them.", "structure": {"cell": {"a": 6.351, "b": 14.347, "c": 6.325}, "sites": [["K", "4k", 0.25, 0.25, 0.2555], ["Ag", "2a", 0, 0, 0], ["Ag", "2c", 0.5, 0, 0.5], ["Ti", "2b", 0, 0.5, 0], ["Te", "8l", 0.2341, 0.3874, 0.7661]], "relaxed_in": "r²SCAN+rVV10", "starting_structure": "a calculated one, made by putting other elements into a structure from the Materials Project or the Crystallography Open Database and relaxing it with the learned potential PET-OMat"}, "values": {"sites": {"K": {"Vzz_1e21_V_per_m2": -0.63, "asymmetry": 0.83, "isotope": "39K", "quadrupole_coupling_size_MHz": 0.922, "highest_NQR_line_MHz": 0.511}, "Ag1": {"Vzz_1e21_V_per_m2": -3.21, "asymmetry": 0.29}, "Ag2": {"Vzz_1e21_V_per_m2": -3.39, "asymmetry": 0.37}, "Ti": {"Vzz_1e21_V_per_m2": -0.86, "asymmetry": 0.23, "Vzz_axis": "along b", "isotope": "49Ti", "quadrupole_coupling_size_MHz": 5.13, "highest_NQR_line_MHz": 1.09}, "Te": {"Vzz_1e21_V_per_m2": 12.6, "asymmetry": 0.86}}}, "ground_state": {"method": "r²SCAN+rVV10", "program": "dft", "energy_above_hull_meV_per_atom": 0, "magnetic_order": "none"}, "notes_on_the_results": {"notes": ["Where the asymmetry is near 1, Vzz's sign and axis say little."]}, "run_times": {"this_property": ["r²SCAN+rVV10 single point with electric field gradients (9 atoms, 144 k-points): 66 s on 4 vCPUs (Intel Xeon)."]}}